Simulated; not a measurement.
{"formula": "Ti5Sn2Sb", "space_group": "Pbam", "property": "Bader charges", "method": {"name": "r²SCAN, with Bader's analysis of the density", "program": "our DFT code", "known_error": "In our tests on over 100 crystals, our DFT code's and VASP's mean charges of an element differed by 0.01 e in the median, and by about 0.3 e at most, in perchlorates, where our DFT code's match a calculation with all the electrons."}, "notes": ["Sites are numbered by element in the order of the structure's list, and are given only where an element's atoms differ by 0.05 e or more.", "A Bader charge is not an oxidation state: in a salt it's usually smaller, and in an alloy it also counts how the atoms share the space.", "Our own script averages the atoms' charges, and gives any maximum of the density on a bond between two like atoms of a non-metal or metalloid to those atoms.", "Electrons between the atoms, as in an electride, count as an atom's unless the density has a maximum there.", "The values leave out spin–orbit coupling.", "The remaining notes are on the crystal's structure and ground state.", "r²SCAN can give a metal moments that are too large, or that the real one lacks, and can choose the wrong order."], "caution": "The crystal's structure or ground state is in some doubt; see the notes after the results.", "values": {"mean_charges_e": {"Ti": 0.85, "Sn": -1.4, "Sb": -1.47}, "charges_of_unlike_sites_e": {"Ti1": 0.87, "Ti2": 0.79, "Ti3": 0.91}, "mean_basin_volumes_Å3": {"Ti": 13.3, "Sn": 27.7, "Sb": 27.8}}, "structure": {"cell": {"a": 5.772, "b": 11.014, "c": 4.71}, "sites": [["Ti", "2a", 0, 0, 0], ["Ti", "4g", 0.1688, 0.2357, 0], ["Ti", "4h", 0.1383, 0.6002, 0.5], ["Sn", "4h", 0.1168, 0.8527, 0.5], ["Sb", "2c", 0, 0.5, 0]], "relaxed_in": "r²SCAN", "starting_structure": "a calculated one from the Alexandria database"}, "ground_state": {"method": "r²SCAN", "program": "our DFT code", "energy_above_hull_meV_per_atom": 90, "magnetic_order": "ferromagnetic", "kind_of_order_is_decided_in_this_method": false}, "notes_on_the_results": {"notes": ["The remaining notes are on the crystal's structure and ground state.", "The magnetic order is undecided, since the lowest states are too close to rank with confidence."]}, "run_times": {"this_property": ["Our DFT code, r²SCAN single point with Bader charges (16 atoms, 336 k-points, spin-polarised): 61 s on 16 vCPUs (AMD EPYC)."]}}